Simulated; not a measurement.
{"formula": "CaCd2Br6", "space_group": "C2/m", "property": "one free layer's structure and bands, and the energy to peel it off the crystal", "method": {"name": "r²SCAN+rVV10, with HSE06 for the gap that is marked so", "program": "dft", "known_error": "In our tests its exfoliation energies lay within the wide scatter of measurements for three crystals and 35% under the one measurement for a fourth, the gaps of 11 monolayers were on average a fifth narrower than tunnelling spectra give on a substrate (which itself narrows them), and the ionisation energies of three dichalcogenides were within 0.15 eV of the usual values on a substrate, so that with the narrow gaps their affinities came out 0.4 to 0.6 eV too large, while wide-gap BN's ionisation energy was 1.5 eV too small. Those tests were all without HSE06."}, "notes": ["Here k is in the reciprocal vectors of the layer's cell.", "The layer's values leave out spin–orbit coupling.", "The shortest contact between the crystal's layers is Br–Br.", "The layer was relaxed with about 14 Å of vacuum between its images, keeping its symmetry, and wasn't tested for distortions or unstable vibrations. Its cell is converged to about 0.3% by its stress, with any steps made between relaxations in fixed cells.", "The space group and the ground state are the bulk crystal's, as are the sizes of the errors in the later notes, though their warnings about the method hold for the layer too.", "The remaining notes are on the crystal's structure and ground state.", "The gap of a halide in r²SCAN+rVV10 is typically 25 to 35% too narrow, by our tests."], "caution": "Some of these results are doubtful; see the notes after them.", "values": {"exfoliation_energy_meV_per_Å2": 11.5, "exfoliation_energy_meV_per_atom": 54, "layer_band_gap_eV": 4.09, "layer_gap_is_direct": null, "layer_least_direct_gap_eV": 4.13, "layer_least_direct_gap_at": "Γ", "layer_band_gap_hse06_eV": 4.7, "layer_ionisation_energy_eV": 7.68, "layer_electron_affinity_eV": 3.59, "layer_magnetic_order": "none", "layer_thickness_between_outermost_nuclei_Å": 3.21, "layer_strain_when_freed_percent": {"least": -0.2, "greatest": -0.1}, "layer_spacing_in_the_crystal_Å": 6.3, "shortest_contact_between_layers_Å": 3.82}, "structure": {"free_layer": {"layer_group_in_its_standard_setting": "c2/m11", "cell": {"a": 4.052, "b": 10.697, "gamma": 100.92}, "columns": ["element", "x", "y", "height_Å"], "atoms": [["Ca", 0.0, 0.0, 0.0], ["Cd", 0.3317, 0.6633, -0.008], ["Cd", 0.6683, 0.3367, 0.008], ["Br", 0.5596, 0.1193, -1.603], ["Br", 0.8846, 0.7692, -1.584], ["Br", 0.2219, 0.4439, -1.551], ["Br", 0.7781, 0.5561, 1.551], ["Br", 0.1154, 0.2308, 1.584], ["Br", 0.4404, 0.8807, 1.603]], "relaxed_in": "r²SCAN+rVV10"}, "bulk_crystal": {"cell": {"a": 17.137, "b": 4.059, "c": 7.869, "beta": 100.58}, "sites": [["Ca", "2a", 0, 0, 0], ["Cd", "4i", 0.3317, 0, 0.6635], ["Br", "4i", 0.1713, 0, 0.0936], ["Br", "4i", 0.1672, 0, 0.5804], ["Br", "4i", 0.4973, 0, 0.7414]], "relaxed_in": "r²SCAN+rVV10", "starting_structure": "a calculated one from the Alexandria database"}}, "ground_state": {"method": "r²SCAN+rVV10", "program": "dft", "energy_above_hull_meV_per_atom": 9, "magnetic_order": "none"}, "notes_on_the_results": {"notes": ["The layer's gap comes out indirect, with its valence top at k = (0, 0.5) and its conduction bottom at Γ, but by under 0.1 eV, too little for the method to settle.", "In HSE06, by the DFT code, at the same positions and without spin–orbit coupling, the layer's gap is 4.70 eV, direct or nearly so. The crystal's gap in HSE06 is 4.18 eV."]}, "run_times": {"this_property": ["r²SCAN+rVV10 single point, 8 runs (9 atoms): from 16 s to 23 s (both of those: 90 k-points) on 4 vCPUs (Intel Xeon), summing to 2.5 min.", "r²SCAN+rVV10 single point (9 atoms, 90 k-points): 4 s on 16 vCPUs (AMD EPYC).", "r²SCAN+rVV10 relaxation in a fixed cell, 4 runs (9 atoms, 18 k-points, cell with vacuum, 4 steps): 7 to 34 s each on 16 vCPUs, summing to 63 s.", "r²SCAN+rVV10 single point with band energies, 2 runs (9 atoms, 18 k-points, cell with vacuum): 7 s (bands at 17 k-points) and 8 s (bands at 30 k-points) on 16 vCPUs (AMD EPYC).", "HSE06 single point with band energies (9 atoms, 10 k-points, bands at 3 k-points, cell with vacuum): 30 s on 32 vCPUs (Intel Xeon).", "HSE06 single point with band energies (9 atoms, 25 k-points, bands at 4 k-points): 8 s on 16 vCPUs (AMD EPYC).", "Together these used 50 vCPU-minutes."]}}